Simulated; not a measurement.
{"formula": "La6GeAs5", "space_group": "C2/m", "property": "electric field gradients and quadrupole couplings", "method": {"name": "r²SCAN+rVV10", "program": "dft", "known_error": "In our tests on 74 crystals, 83 quadrupole couplings of various elements lay typically 10% from the measured ones, and within 25% four times in five, though small ones can be far off."}, "caution": "Some of these results are doubtful; see the notes after them.", "structure": {"cell": {"a": 7.577, "b": 13.141, "c": 7.56, "beta": 109.57}, "sites": [["La", "4i", 0.2525, 0, 0.7483], ["La", "8j", 0.2484, 0.3317, 0.7498], ["Ge", "2a", 0, 0, 0], ["As", "2d", 0, 0.5, 0.5], ["As", "4g", 0, 0.3338, 0], ["As", "4h", 0, 0.1672, 0.5]], "relaxed_in": "r²SCAN+rVV10", "starting_structure": "a calculated one from the Alexandria database"}, "values": {"sites": null}, "ground_state": {"method": "r²SCAN+rVV10", "program": "dft", "energy_above_hull_meV_per_atom": 59, "magnetic_order": "none"}, "notes_on_the_results": {"notes": ["The gradients are for atoms at rest. Vzz is the tensor's principal value of largest size, in 10²¹ V/m², and η its asymmetry. C_Q is the size of eQVzz/h, for ⁷⁵As, which has spin 3/2 and Q = +311 mb (Stone, IAEA, INDC(NDS)-0833, 2021). A site's number counts its element's sites in the structure's order. None is given as a value, since a gradient at As didn't settle.", "At As1, Vzz = −1.07 along b and η = 0.78, so ⁷⁵As has C_Q = 8.02 MHz and its NQR line at 4.40 MHz. A coarser mesh of k-points changes it by 7%.", "The gradient at As2 didn't settle, since its Vzz of about −0.26 changes by 0.07 on a coarser mesh of k-points.", "At As3, Vzz = −0.68 at 73° to its shortest bond (to La) and η = 0.44, so ⁷⁵As has C_Q = 5.09 MHz and its NQR line at 2.62 MHz. A coarser mesh of k-points changes it by 11%.", "By Löwdin's projections, As1's p orbital along the axis of Vzz holds 1.33 electrons, and the two across it 1.30 each on average; As3's p orbital along the axis of Vzz holds 1.32 electrons, and the two across it 1.31 each on average. These counts move charge from anions to cations, so they compare only between sites with like neighbours, and to about 0.03 electron. In our tests an imbalance of under 0.2 electron followed the gradient poorly.", "Vzz at other sites: La1 +0.99, La2 +0.71, Ge +1.45.", "At another element's site that isn't called unsure, a coarser mesh of k-points may change the gradient by up to a quarter, or by 0.04 × 10²¹ V/m² where it is small."]}, "run_times": {"this_property": ["r²SCAN+rVV10 single point with electric field gradients, 2 runs (12 atoms): 23 s (294 k-points) and 30 s (576 k-points) on 16 vCPUs (AMD EPYC).", "r²SCAN+rVV10 single point (12 atoms, 294 k-points): 28 s on 16 vCPUs (AMD EPYC).", "Together these used 22 vCPU-minutes."]}}